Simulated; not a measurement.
{"formula": "ScB2", "space_group": "P6/mmm", "property": "relaxed structure and ground state", "method": {"name": "MS2", "program": "VASP 6.6.1", "in_general": "The crystal is relaxed with density functional theory in VASP, a plane-wave PAW code, using MS2, a meta-GGA functional, with spin. DFT starts from a learned potential's guess (PET-MAD or PET-OMat) where that lies near the starting structure, and from the starting structure too where the guess goes far. A few collinear magnetic orders are tried wherever a moment survives, and the relaxation keeps the starting symmetry unless such an order lowers it. All this is at 0 K, for perfectly ordered crystals, without zero-point energy, spin–orbit coupling, a Hubbard U or long-range dispersion forces. VASP gives the energies, forces and stresses, and our own optimiser moves the atoms and the cell, with the stress corrected for the finite cutoff. In our tests, runs on one structure settled in states up to 0.17 eV per atom apart, and volumes were up to 8% too small."}, "structure": {"cell": {"a": 3.127, "c": 3.527}, "sites": [["Sc", "1a", 0, 0, 0], ["B", "2d", "1/3", "2/3", 0.5]], "relaxed_in": "MS2", "starting_structure": "a measured one from the Crystallography Open Database", "before_relaxation": {"space_group": "P6/mmm", "cell": {"a": 3.15, "c": 3.52}, "sites": [["Sc", "1a", 0, 0, 0], ["B", "2d", "1/3", "2/3", 0.5]]}}, "values": {"volume_Å3_per_atom": 9.96, "density_g_per_cm3": 3.7, "formation_energy_eV_per_atom": -0.856, "band_gap_eV": 0.0, "magnetic_order": "none"}, "measured": ["Measured at an unlisted temperature: a = 3.150 Å and c = 3.520 Å (Inorganic Materials (USSR) 3, 1304, 1967; COD 1510831). The relaxed volume is 1.3% smaller."], "notes_on_the_results": {"notes": ["Relaxed ScB₂: space group P6/mmm, 3 atoms in the primitive cell, 9.96 Å³ per atom, 3.70 g/cm³", "Neighbours: Sc has 12 B at 2.52 Å and 8 Sc (6 at 3.13 and 2 at 3.53 Å). B has 3 B at 1.81 Å and 6 Sc at 2.52 Å.", "Formation energy: −0.856 eV per atom, from hcp Sc (space group P6_3/mmc, ferromagnetic in MS2, unlike the real metal) and α-rhombohedral B (space group R-3m).", "Magnetism: no moments. No lower state came from starting with parallel spins.", "Band gap (MS2): none, so it is a metal. The density of states at the Fermi level, averaged over about 0.1 eV, is 0.30 per eV per atom."]}, "run_times": {"this_calculation": ["VASP, MS2 single point, 3 runs (3 atoms, light settings): from 22 s (900 k-points) to 44 s (900 k-points, spin-polarised) on 4 vCPUs (AMD EPYC), summing to 1.7 min.", "The learned potential PET-OMat, finite-difference Hessian to precondition DFT's relaxation, 2 runs (3 atoms): 6 to 10 s each on 4 vCPUs (AMD EPYC).", "VASP, MS2 relaxation, 2 runs (3 atoms, 3 steps): 82 s (900 k-points) and 2.5 min (4,335 k-points) on 4 vCPUs (AMD EPYC).", "VASP, MS2 single point with band energies (3 atoms, 1,859 k-points, bands at 288 k-points): 64 s on 4 vCPUs (Intel Xeon).", "Together these used 28 vCPU-minutes."]}}